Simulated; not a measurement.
{"material": "amorphous SiO₂/largely crystalline HfO₂ with an oxide layer of 75% Tc and 25% Nb", "family": "dipole layers between amorphous silica and largely crystalline hafnia", "design": {"dopant": "Nb", "codopant": "Tc", "share": 75}, "added_cations_1e14_per_cm2": {"Nb": 1.81, "Tc": 5.44}, "method": "Learned potentials made this structure. NEP89 quenched the two films, and PET-MAD relaxed them, and then, with every mass set to 25 u, melted the middle of the stack at 5000 K, held it at 3200 K for 4.5 ps, cooled it to 1400 K in 9 ps and then to 100 K, and relaxed it. r²SCAN at 500 eV (PAW, Γ point, dipole correction) then relaxed it for up to 12 steps, towards 0.12 eV/Å. Atoms tagged 0 stayed where the potentials put them, and those tagged 2 moved as one body. The undoped stacks' and crystalline oxides' values were calculated beforehand in the DFT code, with the same PAW files. A threshold shift is the vacuum step of a blank, which is the same stack with a layer of HfO₂, less this stack's. In trials with Tc alone, no chain of bonds joined the silica to the hafnia in 8 of 11 cells. The shift of such a cell is that of two separate faces with the oxide between them, and not of a bonded gate stack.", "check_against_measurements": "This method missed its check: for six elements, differences between mean shifts were 0.32 V off, where 0.25 was allowed and predicting no change gives 0.44. That supports a large change's direction, and not its size. The other quantities are unchecked. No measured shift was compared for Nb. No measured shift was compared for Tc.", "limits": "There is no silicon channel, gate metal or fixed charge, and the layer was put at the interface by hand. The potentials have no explicit long-range electrostatics. PET-MAD's energies favour large dipoles more than r²SCAN's do, so it probably exaggerates differences between layers. The slab's free faces can set its gap. The melt's height is fixed by an assumed volume for each oxide, which the added thickness mostly repeats.", "note": "This is one small glass. Its step scatters from glass to glass by 0.6 to 1.2 V, depending on the layer, so only the mean of many is a prediction. A state's shares are as the DFT code divides it among the atoms, and another division would give other shares.", "zero_of_the_shifts": "The blank only adds HfO₂ to HfO₂, which should shift nothing, yet its vacuum step lies 0.26 ± 0.05 V from that of the stack with no layer, for an unknown cause. So the zero of these shifts is unsure by about that much, and those from the blank were mostly more negative than the measured ones.", "r2SCAN": {"vacuum_step_hafnia_less_silica_eV": -0.618, "slab_gap_eV": 1.685, "highest_filled_state_shares": {"O": 0.94, "Si": 0.0, "Hf": 0.05, "Tc": 0.01, "Nb": 0.0}, "lowest_empty_state_shares": {"O": 0.47, "Si": 0.01, "Hf": 0.0, "Tc": 0.46, "Nb": 0.07}, "threshold_shift_V": -0.967, "largest_force_left_eV_per_angstrom": 0.263, "dopants": {"Nb": {"effective_coordination_number": 4.52, "oxygen_bond_angstrom": 1.926, "share_of_its_oxygens_on_Si": 0.22, "share_of_its_oxygens_on_Hf": 0.33}, "Tc": {"effective_coordination_number": 3.88, "oxygen_bond_angstrom": 1.721, "share_of_its_oxygens_on_Si": 0.08, "share_of_its_oxygens_on_Hf": 0.28}}, "Si_O_Si_bridges": 46, "oxygens_on_one_Si": 4, "O_O_bonds": 0}, "structure_from_the_learned_potentials": {"cell_angstrom": [10.5, 10.5, 32.0], "elements": "O O Si O O O O Si O O O Si O O O Si O Si Si O O O O O O O Si O Si Si O O O Si O O Si O Si O Si O O O O Si O O Si O Si O O O O Si O O Si O O Si Si O O Si Si O Si Si O O O Hf O Hf O Hf Hf Hf Hf Hf O O O O O Hf O O O O O O O Hf O Hf O Hf O Hf O O Hf O Hf O Hf O O O Hf O O O O Hf O O O O O Hf O Hf Hf O O O Hf O Hf O O O O Hf O Hf O O O O O O O O O O Tc O Nb O Tc O O O O O O O Tc Tc O Tc O O O O Nb O O O O O Tc O", "tags": "0111011001111001111101001101100101010000011001100000110001111011000011011112221212222212111212112221222111221211112221221212112112111111222221211111111111111111111111111111111111", "positions_angstrom": [[8.967, 6.445, 8.476], [9.226, 10.43, 11.092], [1.094, 3.465, 12.211], [5.144, 6.583, 10.115], [9.405, 0.626, 8.362], [8.55, 6.489, 12.765], [9.148, 5.118, 10.57], [9.169, 3.607, 6.607], [5.308, 5.463, 5.648], [6.551, 2.32, 10.54], [7.489, 9.09, 12.919], [7.492, 7.616, 12.211], [3.438, 7.421, 11.812], [7.286, 8.563, 8.24], [1.901, 3.538, 7.889], [9.941, 10.23, 9.594], [9.188, 2.428, 10.944], [2.009, 4.338, 9.288], [10.239, 1.235, 11.308], [2.933, 9.414, 10.036], [4.008, 9.13, 7.728], [3.587, 4.72, 9.44], [6.119, 5.39, 8.081], [0.86, 5.498, 9.149], [3.408, 9.997, 12.661], [7.581, 1.354, 12.799], [3.455, 10.267, 8.724], [7.766, 3.966, 12.41], [2.835, 8.915, 11.57], [6.698, 5.622, 6.529], [3.082, 10.198, 5.567], [0.721, 0.646, 10.116], [2.336, 0.606, 7.9], [6.678, 10.493, 12.861], [7.866, 4.524, 6.182], [0.644, 1.899, 12.465], [9.377, 0.523, 6.735], [7.292, 7.122, 6.173], [1.704, 3.716, 6.286], [3.676, 7.601, 5.433], [1.979, 0.696, 6.305], [1.346, 8.934, 12.306], [5.996, 7.062, 12.49], [3.804, 6.419, 7.613], [4.608, 0.813, 9.247], [3.989, 3.474, 12.71], [5.71, 0.075, 11.546], [8.884, 2.026, 6.283], [8.414, 7.812, 9.15], [9.402, 3.874, 8.192], [4.685, 5.792, 8.804], [0.396, 0.261, 6.158], [2.424, 3.702, 13.066], [4.619, 2.878, 14.105], [2.661, 4.949, 5.723], [9.754, 5.168, 9.097], [0.123, 4.007, 5.925], [10.429, 4.493, 12.704], [7.729, 2.518, 11.655], [4.529, 4.937, 12.232], [7.801, 7.738, 10.629], [7.172, 8.71, 6.606], [8.985, 5.036, 12.161], [4.188, 2.336, 11.539], [8.358, 9.813, 6.237], [4.127, 9.036, 6.112], [3.829, 6.07, 6.03], [2.122, 2.226, 5.729], [4.742, 6.457, 11.689], [5.21, 1.379, 10.682], [5.762, 9.239, 5.94], [9.815, 8.688, 9.199], [6.233, 6.227, 18.135], [7.469, 3.235, 21.164], [0.426, 10.42, 14.269], [3.89, 9.444, 25.032], [0.389, 5.563, 26.512], [2.137, 1.608, 26.136], [4.048, 8.422, 20.906], [7.386, 4.2, 25.042], [5.59, 5.77, 22.425], [2.139, 6.86, 26.14], [9.128, 5.61, 24.561], [7.39, 8.008, 26.567], [9.126, 0.359, 24.549], [0.388, 8.006, 26.563], [3.982, 1.568, 22.682], [0.388, 4.197, 25.038], [7.338, 1.727, 22.61], [1.258, 6.522, 17.507], [9.453, 2.241, 21.258], [5.641, 8.33, 24.752], [10.459, 7.379, 23.004], [2.137, 5.609, 24.557], [5.677, 1.78, 20.74], [7.324, 8.31, 21.165], [7.386, 2.755, 26.565], [7.388, 9.446, 25.033], [9.135, 3.084, 24.749], [9.254, 5.876, 22.52], [9.137, 8.33, 24.748], [0.387, 9.445, 25.034], [7.382, 0.313, 26.507], [1.929, 2.301, 21.428], [8.006, 5.462, 18.952], [0.423, 10.454, 22.79], [9.134, 1.609, 26.135], [5.636, 3.083, 24.751], [2.344, 0.294, 22.239], [5.639, 5.612, 24.559], [0.089, 4.254, 22.951], [10.391, 6.722, 15.099], [0.478, 3.649, 21.076], [7.466, 4.437, 22.891], [3.89, 0.31, 26.505], [2.14, 3.08, 24.746], [0.388, 2.753, 26.558], [9.059, 0.593, 22.451], [5.635, 0.36, 24.547], [3.888, 8.004, 26.563], [5.692, 7.147, 20.808], [2.138, 8.33, 24.748], [4.067, 9.605, 22.84], [5.64, 6.859, 26.145], [3.449, 10.46, 20.27], [4.043, 3.078, 21.342], [5.636, 1.606, 26.135], [7.463, 9.681, 22.868], [4.065, 4.326, 22.94], [0.38, 0.312, 26.505], [5.706, 0.483, 22.437], [0.975, 5.759, 21.217], [1.809, 6.903, 22.577], [0.852, 4.416, 19.06], [3.288, 4.904, 17.786], [7.482, 6.943, 22.6], [7.385, 5.563, 26.523], [9.137, 6.86, 26.144], [3.885, 2.752, 26.565], [3.888, 4.196, 25.039], [2.135, 0.357, 24.553], [3.86, 2.372, 19.186], [3.888, 5.562, 26.514], [3.866, 6.939, 22.414], [8.957, 4.792, 20.745], [6.613, 8.468, 16.516], [0.769, 4.281, 15.912], [3.046, 4.605, 20.403], [6.777, 0.815, 18.496], [8.903, 9.83, 20.757], [2.351, 5.453, 19.05], [7.4, 3.621, 19.151], [4.69, 1.316, 15.248], [9.078, 5.502, 17.276], [0.141, 5.743, 16.428], [2.222, 8.48, 14.955], [4.499, 0.794, 17.078], [8.336, 7.27, 19.828], [8.992, 2.322, 17.305], [2.965, 7.053, 19.519], [1.514, 3.559, 10.63], [3.0, 0.644, 14.787], [10.099, 9.67, 19.348], [5.468, 7.664, 17.434], [5.772, 0.173, 14.25], [1.937, 9.782, 13.952], [9.284, 9.712, 17.877], [5.812, 9.69, 20.83], [4.827, 8.792, 18.629], [2.097, 8.696, 21.652], [4.731, 0.84, 19.114], [6.358, 2.42, 16.135], [7.924, 0.265, 15.968], [4.236, 7.186, 16.404], [5.703, 4.347, 21.022], [0.554, 8.3, 19.381], [7.558, 1.494, 17.038], [0.62, 0.511, 19.441]]}, "structure_after_r2SCAN": {"cell_angstrom": [10.5, 10.5, 32.0], "elements": "O O Si O O O O Si O O O Si O O O Si O Si Si O O O O O O O Si O Si Si O O O Si O O Si O Si O Si O O O O Si O O Si O Si O O O O Si O O Si O O Si Si O O Si Si O Si Si O O O Hf O Hf O Hf Hf Hf Hf Hf O O O O O Hf O O O O O O O Hf O Hf O Hf O Hf O O Hf O Hf O Hf O O O Hf O O O O Hf O O O O O Hf O Hf Hf O O O Hf O Hf O O O O Hf O Hf O O O O O O O O O O Tc O Nb O Tc O O O O O O O Tc Tc O Tc O O O O Nb O O O O O Tc O", "tags": "0111011001111001111101001101100101010000011001100000110001111011000011011112221212222212111212112221222111221211112221221212112112111111222221211111111111111111111111111111111111", "positions_angstrom": [[8.967, 6.445, 8.476], [9.26, 10.444, 11.079], [1.144, 3.45, 12.197], [5.138, 6.63, 10.083], [9.405, 0.626, 8.362], [8.572, 6.456, 12.766], [9.168, 5.113, 10.571], [9.169, 3.607, 6.607], [5.308, 5.463, 5.648], [6.607, 2.327, 10.488], [7.599, 9.068, 12.853], [7.529, 7.583, 12.2], [3.442, 7.429, 11.807], [7.286, 8.563, 8.24], [1.901, 3.538, 7.889], [9.954, 10.226, 9.584], [9.245, 2.438, 10.894], [2.01, 4.341, 9.282], [10.286, 1.243, 11.27], [2.93, 9.417, 10.027], [4.008, 9.13, 7.728], [3.587, 4.725, 9.434], [6.119, 5.39, 8.081], [0.86, 5.498, 9.149], [3.52, 10.006, 12.618], [7.654, 1.344, 12.732], [3.455, 10.267, 8.724], [7.809, 3.942, 12.391], [2.871, 8.939, 11.571], [6.698, 5.622, 6.529], [3.082, 10.198, 5.567], [0.75, 0.632, 10.081], [2.336, 0.606, 7.9], [6.793, 10.46, 12.749], [7.866, 4.524, 6.182], [0.689, 1.882, 12.441], [9.377, 0.523, 6.735], [7.292, 7.122, 6.173], [1.704, 3.716, 6.286], [3.676, 7.601, 5.433], [1.979, 0.696, 6.305], [1.409, 9.019, 12.346], [6.015, 7.086, 12.472], [3.804, 6.419, 7.613], [4.608, 0.813, 9.247], [4.064, 3.497, 12.635], [5.825, 0.052, 11.438], [8.884, 2.026, 6.283], [8.414, 7.812, 9.15], [9.402, 3.874, 8.192], [4.685, 5.792, 8.804], [0.396, 0.261, 6.158], [2.5, 3.685, 13.005], [4.778, 2.955, 13.994], [2.661, 4.949, 5.723], [9.754, 5.168, 9.097], [0.123, 4.007, 5.925], [10.469, 4.465, 12.693], [7.784, 2.518, 11.603], [4.571, 4.957, 12.139], [7.807, 7.694, 10.616], [7.172, 8.71, 6.606], [9.025, 5.015, 12.16], [4.254, 2.331, 11.491], [8.358, 9.813, 6.237], [4.127, 9.036, 6.112], [3.829, 6.07, 6.03], [2.122, 2.226, 5.729], [4.76, 6.492, 11.661], [5.272, 1.375, 10.64], [5.762, 9.239, 5.94], [9.816, 8.685, 9.191], [6.646, 6.234, 17.694], [8.05, 3.227, 20.755], [0.54, 10.468, 14.34], [4.434, 9.491, 24.587], [0.933, 5.61, 26.067], [2.682, 1.654, 25.69], [4.51, 8.417, 20.478], [7.93, 4.247, 24.597], [6.086, 5.817, 21.991], [2.683, 6.906, 25.695], [9.673, 5.657, 24.116], [7.935, 8.055, 26.122], [9.67, 0.406, 24.104], [0.932, 8.052, 26.118], [4.513, 1.606, 22.221], [0.932, 4.244, 24.592], [7.898, 1.743, 22.203], [1.557, 6.698, 17.093], [10.021, 2.259, 20.849], [6.185, 8.376, 24.306], [10.959, 7.327, 22.313], [2.681, 5.656, 24.112], [6.258, 1.818, 20.33], [7.788, 8.358, 20.719], [7.93, 2.802, 26.12], [7.932, 9.493, 24.587], [9.679, 3.13, 24.304], [9.642, 5.901, 22.099], [9.682, 8.376, 24.303], [0.931, 9.492, 24.589], [7.927, 0.36, 26.062], [2.497, 2.393, 20.933], [8.437, 5.49, 18.535], [0.956, 10.462, 22.344], [9.678, 1.656, 25.69], [6.181, 3.13, 24.306], [2.875, 0.299, 21.781], [6.184, 5.658, 24.114], [0.687, 4.429, 22.469], [10.761, 6.825, 14.659], [1.035, 3.728, 20.619], [8.034, 4.456, 22.47], [4.434, 0.357, 26.06], [2.684, 3.127, 24.301], [0.933, 2.8, 26.113], [9.604, 0.597, 21.988], [6.18, 0.407, 24.102], [4.433, 8.051, 26.118], [6.172, 7.183, 20.36], [2.683, 8.377, 24.303], [4.611, 9.652, 22.408], [6.184, 6.906, 25.7], [3.932, 10.42, 19.887], [4.596, 3.11, 20.887], [6.18, 1.652, 25.69], [7.976, 9.704, 22.419], [4.555, 4.384, 22.464], [0.924, 0.359, 26.06], [6.241, 0.524, 22.02], [2.078, 5.589, 20.686], [2.359, 6.812, 22.177], [1.524, 4.418, 18.62], [3.619, 5.178, 17.061], [7.923, 7.002, 22.177], [7.929, 5.61, 26.078], [9.681, 6.907, 25.699], [4.429, 2.799, 26.12], [4.432, 4.243, 24.594], [2.679, 0.404, 24.107], [4.385, 2.248, 18.827], [4.432, 5.609, 26.069], [4.406, 6.996, 22.028], [9.564, 4.852, 20.297], [7.235, 8.396, 16.05], [1.23, 4.425, 15.534], [4.12, 4.657, 19.539], [7.336, 0.785, 18.028], [9.365, 9.854, 20.278], [2.988, 5.5, 18.585], [7.974, 3.622, 18.752], [4.907, 1.351, 15.067], [9.458, 5.536, 16.84], [0.526, 5.868, 16.008], [2.4, 8.62, 14.972], [4.928, 0.741, 16.807], [8.789, 7.306, 19.399], [9.414, 2.355, 16.736], [3.506, 7.163, 18.993], [1.525, 3.539, 10.608], [3.116, 0.759, 14.71], [10.646, 9.42, 18.991], [6.002, 7.709, 16.944], [5.864, 0.096, 14.108], [2.065, 9.898, 13.966], [10.011, 9.426, 17.433], [6.304, 9.769, 20.346], [5.424, 8.88, 18.126], [2.631, 8.668, 21.284], [5.312, 0.745, 18.808], [6.733, 2.342, 15.71], [8.405, 0.203, 15.495], [4.773, 7.32, 15.878], [6.318, 4.367, 20.642], [0.924, 7.971, 19.278], [8.019, 1.452, 16.531], [1.264, 0.179, 19.142]]}, "run_times": ["melt and quench of 2 cells with the learned potential PET-MAD, 64 runs (178 atoms): 2,289 to 5,426 s each on 4 vCPUs (AMD EPYC, Intel Xeon).", "r²SCAN relaxation, 127 runs (178 atoms): 216 to 880 s each on 16 vCPUs (AMD EPYC, Intel Xeon).", "HSE06 single point, 4 runs (178 atoms): 954 to 1,669 s each on 16 vCPUs (AMD EPYC, Intel Xeon)."]}